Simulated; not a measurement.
{"formula": "KLiScBr5", "space_group": "C2/c", "property": "relaxed structure and formation energy", "method": {"name": "r²SCAN+rVV10", "program": "dft"}, "notes": ["A learned potential took the relaxation's first steps, and DFT finished it. No distortion of lower symmetry was looked for, except any that an order of spins or orbitals brings, so the crystal may be unstable against one.", "The hull is built from a list of measured and predicted phases of these elements, in the same method. Most of those were relaxed by a learned potential and then loosely by DFT, which in a few left the potential's cell as it was.", "In our tests the cohesive energies of 22 transition metals missed by 0.4 eV per atom on average, and a compound carries its elements' errors in proportion.", "A label such as Br1 counts that element's sites, in the structure's order.", "The formation energy is relative to bcc K, bcc Li, hcp Sc (ferromagnetic in r²SCAN+rVV10, unlike the real metal; the moments lower that metal by about 40 meV per Sc atom) and solid Br₂.", "Our list of phases has no other structure of this formula, so none was compared.", "The gap of a halide in r²SCAN+rVV10 is typically 25 to 35% too narrow, by our tests."], "values": {"formation_energy_eV_per_atom": -1.884, "energy_above_hull_meV_per_atom": 38, "cohesive_energy_eV_per_atom": 3.65, "band_gap_eV": 3.33, "gap_is_direct": true, "least_direct_gap_eV": 3.33, "density_g_per_cm3": 3.35, "volume_Å3_per_atom": 30.37, "magnetic_order": "none", "dimensions_of_bonding": 3, "is_polar": false, "nearest_neighbours_Å": {"Li–Br": 2.46, "Sc–Br": 2.63, "K–Br": 3.19}, "neighbours": {"K": "9 Br (5 at 3.19 to 3.32 and 4 at 3.85 to 3.99 Å) and 1 Li at 3.99 Å", "Li": "4 Br (2 at 2.46 and 2 at 2.54 Å) [LiBr₄ tetrahedron, angles 100 to 118°]", "Sc": "6 Br (2 at 2.63, 2 at 2.65 and 2 at 2.66 Å) [ScBr₆ octahedron, angles 85 to 95°]", "Br1": "2 Sc at 2.66 Å (136° apart) and 1 K at 3.31 Å", "Br2": "1 Li at 2.46 Å, 1 Sc at 2.63 Å and 2 K at 3.19 and 3.85 Å", "Br3": "1 Li at 2.54 Å, 1 Sc at 2.65 Å and 2 K at 3.32 and 3.99 Å"}, "lowest_mixture_of_other_formulas": [{"formula": "K2LiScBr6", "space_group": "P2_1/c", "share_of_atoms": 0.625, "formation_energy_eV_per_atom": -1.945, "structure_is_from": "OQMD"}, {"formula": "ScBr3", "space_group": "R-3", "share_of_atoms": 0.25, "formation_energy_eV_per_atom": -1.954, "structure_is_by_analogy": true}, {"formula": "LiBr", "space_group": "Fm-3m", "share_of_atoms": 0.125, "formation_energy_eV_per_atom": -1.736, "structure_is_from": "the Materials Project"}], "energy_above_that_mixture_meV_per_atom": 38}, "structure": {"cell": {"a": 8.703, "b": 12.08, "c": 9.862, "beta": 110.4}, "sites": [["K", "4e", 0, 0.3571, 0.25], ["Li", "4e", 0, 0.6871, 0.25], ["Sc", "4a", 0, 0, 0], ["Br", "4e", 0, 0.0828, 0.25], ["Br", "8f", 0.1172, 0.1944, 0.6075], ["Br", "8f", 0.196, 0.4302, 0.9501]], "relaxed_in": "r²SCAN+rVV10", "before_relaxation": {"source": "a calculated one from the Alexandria database", "space_group": "C2/c", "cell": {"a": 9.051, "b": 12.437, "c": 10.212, "beta": 112.97}, "sites": [["K", "4e", 0, 0.3452, 0.25], ["Li", "4e", 0, 0.6929, 0.25], ["Sc", "4a", 0, 0, 0], ["Br", "4e", 0, 0.0721, 0.25], ["Br", "8f", 0.1059, 0.1948, 0.6003], ["Br", "8f", 0.1987, 0.4366, 0.9306]]}}, "notes_on_the_results": {"notes": ["Through its 4 Br, Li shares corners with 4 Sc. Through its 6 Br, Sc shares corners with 4 Li and 2 Sc (Sc–Br–Sc 136°). That count leaves out K.", "No moments survive from a start with parallel spins.", "The band gap is direct, at a point near k = (0, 0.2, 0). The conduction bands are as low at Γ, to within 0.01 eV. Here k is in the reciprocal axes of the conventional cell."], "on_the_method": {"known_error": "On compounds with a large volume per atom in our tests, it missed measured formation enthalpies by 0.06 eV per atom and volumes by 1.7% on average. Its competing phases and elements may have used any of our builds. Put on one zero, their energies agreed within 0.13 meV per atom in nine of ten, but about one magnetic run in fifty ended in another state."}}, "run_times": {"relaxation_and_ground_state": ["The learned potential PET-MAD, first guess at the structure, which DFT may not use (16 atoms): 19 s on 4 vCPUs (Intel Xeon).", "r²SCAN+rVV10 single point, 2 runs (16 atoms): 8 s (3×3×3 k-mesh, spin-polarised) and 10 s (96 k-points) on 16 vCPUs (Intel Xeon).", "r²SCAN+rVV10 relaxation (16 atoms, 3×3×3 k-mesh, 5 steps): 6 s on 16 vCPUs (AMD EPYC).", "r²SCAN+rVV10 single point with band energies, 2 runs (16 atoms, 3×3×3 k-mesh): 8 s (bands at 16 k-points) and 11 s (bands at 55 k-points) on 16 vCPUs (Intel Xeon).", "Together these used 13 vCPU-minutes."]}}